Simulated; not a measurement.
{"subject": "Diffusion of one Si adatom on monolayer WS₂", "series": ["Adatoms on monolayer WS₂, in which the adatom changes", "Si adatoms on free-standing monolayers, in which the monolayer changes"], "substrate": "The cell has W₁₆S₃₂ and one adatom, in 12.68 × 12.68 Å at 60°, and is 18.6 Å high. The sheet is free-standing, with no atom held, and its unstrained r²SCAN+rVV10 lattice constant is 3.170 Å. The clean slab was relaxed in each semilocal method, also from one random shake, which found nothing lower by over 0.02 eV.", "method": {"r²SCAN+rVV10": "Plane-wave PAW in the DFT code, with a cutoff of 450 eV (the middle of a smooth one), 2 × 2 k-points centred on Γ, Gaussian smearing of 0.01 eV extrapolated to zero, and a dipole correction. Spin is collinear, with a free moment. Each site and saddle is converged to 0.03 eV/Å on DFT's own forces, and each saddle's DFT curvature along its path is negative or nearly zero, unless a doubt says otherwise. Forces had an SCF tolerance of 1e-6 eV an atom, which is looser than the default. Each energy had the default, and the program's search for lower electronic states.", "rev-vdW-DF2": "Converged in the same way at its own lattice constant (+0.1%), with a cutoff of 420 eV. Its points began at r²SCAN+rVV10's, and it had no search of its own for other sites or paths.", "PBEsol": "Converged in the same way at its own lattice constant (-0.8%), with a cutoff of 420 eV. r²SCAN+rVV10's points didn't give its barriers, so it had a search of its own, from those paths.", "HSE06+D3(BJ)": "Single points on r²SCAN+rVV10's structures, at 420 eV, with the search for lower electronic states. D3 has its published weights, under which its coefficients can jump along a path, so the barriers are HSE06's without it. Only each route's highest saddle was repeated.", "search": "The learned potential PET-MAD-S v1.6.0, corrected to this case's 29 r²SCAN+rVV10 points, proposed the structures. From 6 unlike places it found 2 sites and traced 2 paths between sites. Exchange with the surface's atoms isn't covered. Every energy here is DFT's, but which sites a saddle joins, and the stability of each point in other directions, rest on that corrected potential.", "left_out": "The energies have no zero-point or thermal part, and no spin–orbit coupling. The cell is neutral, and the surface has no defects but those named."}, "known_errors": ["Against 87 measured barriers on flat faces, mostly of metals, r²SCAN+rVV10's median error is 26% (0.08 eV), more often too high than too low, which misses our mark of 20%. Between cases that share an adatom or a substrate and differ by over 0.1 eV, it has the right order in 169 of 186 pairs, with a mean error of 47% of the mean difference. The measurements have errors too, and those of different laboratories sometimes differ severalfold. Only 9 of them aren't on metals (Ge(001), Si(001), TiO2(110), graphene), and there the median error is 31% (0.09 eV), or 26% in PBEsol.", "Against 26 measured adsorption energies of metal atoms, nearly all on metals, r²SCAN+rVV10's median error is 26% (0.53 eV; always guessing the measured median gives 15%), and it binds too strongly in 21. That misses our mark of 10%.", "A harder search from other starts, begun on another potential, was made for 10 random cases of this sort. It changed 1 of 8 barriers by over 0.03 eV (+0.03 eV), and 1 more had a value in only one of the searches. Rearranged structures are only met by chance, and it met one over 0.1 eV below the usual search's lowest in none of those cases. In one its lowest site was 0.4 eV (15%) higher.", "In 5 random cases on sheets, a wider cell changed barriers by a mean of 0.01 eV (2% of their mean size) and at most 0.02 eV, and adsorption energies by a mean of 0.03 eV (1% of their mean size) and at most 0.08 eV. In 1 case the larger cell gave no barrier."], "meanings": "An adsorption energy is from the clean slab and the free atom, and is negative where the atom binds. A barrier for hopping is the highest saddle on the lowest route that was found from the adatom's lowest site to a copy of it, less that site's energy. A structure counts as rearranged, and not as a site, if an atom of the slab has left its place, or if the adatom lies over 2 Å below where it would touch the slab from above (by covalent radii).", "doubts": ["Some of these results are doubtful; see the notes after them."], "energies_eV": {"barrier for hopping, in the easiest direction": {"r²SCAN+rVV10": 0.397, "rev-vdW-DF2": 0.292, "PBEsol": 0.217, "HSE06": 0.414}, "adsorption energy": {"r²SCAN+rVV10": -1.315, "rev-vdW-DF2": -1.329, "PBEsol": -1.415, "HSE06+D3(BJ)": -1.467}}, "agreement_between_methods": ["The barrier for hopping spans 0.197 eV among these 4 methods, or 60% of their mean size.", "The adsorption energy spans 0.152 eV among these 4 methods, or 11% of their mean size.", "They agree on the sign of each energy that more than one of them gives."], "rates_per_second": {"about": "At 25, 100, 250 and 400 °C, for crossing one copy of that saddle from the site that its barrier counts from, by transition-state theory with no tunnelling or recrossing. Every method takes r²SCAN+rVV10's prefactors, which treat the adatom alone, on a held slab, as a quantum harmonic oscillator. The prefactors haven't been checked against measurements, and an error of 0.1 eV in a barrier changes a rate 49-fold at 25 °C and 5.6-fold at 400 °C.", "hopping, in the easiest direction": {"prefactor": "1.1e12, 1.1e12, 1.1e12, 1.1e12 (from vibrations of 1.9, 1.9 and 8.4 THz at the site, and 3.5 and 7.7 THz across the saddle)", "r²SCAN+rVV10": "2.2e5, 5.0e6, 1.7e8, 1.2e9", "rev-vdW-DF2": "1.3e7, 1.3e8, 1.7e9, 7.4e9", "PBEsol": "2.5e8, 1.3e9, 9.2e9, 2.7e10", "HSE06": "1.1e5, 2.9e6, 1.2e8, 9.0e8", "fastest_over_slowest": "2.1e3, 4.6e2, 79, 30"}}, "routes_in_r²SCAN+rVV10": {"barrier for hopping, in the easiest direction": "Routes of this height span the whole plane. On the corrected potential one of them has 2 moves, of 1.6 and 1.7 Å, and advances by (-1.6, 2.8) Å."}, "sites_and_saddles_in_r²SCAN+rVV10": {"lowest site": {"place": "the site above S", "nearest_neighbours_A": "1 S at 2.20", "height_over_the_clean_slab's_outermost_atom_A": 2.2, "most_displaced_atom_of_the_slab": "W, by 0.03 Å", "adatom's_Bader_charge_e": 0.45, "adatom's_Hirshfeld_moment_muB": 1.27, "cell's_moment_muB": 2.0, "highest_filled_and_lowest_empty_level_at_the_sampled_k_points_from_the_vacuum_eV": {"r²SCAN+rVV10": [-5.07, -3.92], "HSE06+D3(BJ)": [-5.2, -3.67]}, "atoms_around_the_adatom_A": "Si 0.00 0.00 0.00; S 0.00 0.00 -2.20; S -3.17 0.00 -2.19; S -1.58 2.75 -2.19; S -1.58 -2.74 -2.19; S 1.59 2.75 -2.19; S 1.59 -2.74 -2.19; S 3.17 0.00 -2.19; W -1.60 -0.93 -3.77; W 0.00 1.85 -3.77; W 1.61 -0.93 -3.77"}, "saddle of the hop": {"energy_over_the_lowest_site_eV": 0.397, "place": "0.7 Å from a bond's middle", "nearest_neighbours_A": "1 S at 2.24, 1 S at 2.50", "height_over_the_clean_slab's_outermost_atom_A": 1.84, "most_displaced_atom_of_the_slab": "S, by 0.07 Å", "adatom's_Bader_charge_e": 0.64, "adatom's_Hirshfeld_moment_muB": 0.19, "highest_filled_and_lowest_empty_level_at_the_sampled_k_points_from_the_vacuum_eV": {"r²SCAN+rVV10": [-4.47, -3.97], "HSE06+D3(BJ)": [-4.5, -3.73]}, "adatom's_rough_share_of_the_motion_along_the_path": 0.89, "atoms_around_the_adatom_A": "Si 0.00 0.00 0.00; S -1.33 0.04 -1.81; S 1.75 0.03 -1.79; S 0.20 2.76 -1.83; S 0.21 -2.76 -1.85; W 0.22 -0.93 -3.40; W -1.35 1.87 -3.42"}, "other site 1": {"energy_over_the_lowest_site_eV": 0.382, "place": "0.9 Å from the site above W", "nearest_neighbours_A": "2 S at 2.29, 1 S at 3.26, 1 S at 3.30, 1 W at 3.42", "height_over_the_clean_slab's_outermost_atom_A": 1.75, "most_displaced_atom_of_the_slab": "S, by 0.08 Å", "adatom's_Bader_charge_e": 0.74, "adatom's_Hirshfeld_moment_muB": 0.12, "highest_filled_and_lowest_empty_level_at_the_sampled_k_points_from_the_vacuum_eV": {"r²SCAN+rVV10": [-4.43, -3.95]}, "atoms_around_the_adatom_A": "Si 0.00 0.00 0.00; S -1.55 0.08 -1.69; S 1.55 0.08 -1.69; S 0.00 -2.74 -1.76; S 0.00 2.79 -1.75; W 0.00 -0.91 -3.30; W -1.55 1.90 -3.33; W 1.55 1.90 -3.33"}}, "in_the_other_searches": {"PBEsol": {"lowest site": {"place": "the site above S", "nearest_neighbours_A": "1 S at 2.20", "size_of_the_adatom's_moment_muB": 1.23}, "saddle of the easiest hop": {"place": "0.5 Å from a bond's middle", "nearest_neighbours_A": "1 S at 2.20", "size_of_the_adatom's_moment_muB": 0.09}}}, "clean_surface": {"band_edges_on_a_Γ_centred_3x3_mesh_from_the_vacuum_eV": {"r²SCAN+rVV10": [-5.95, -3.98], "HSE06+D3(BJ)": [-6.12, -3.79]}, "the_same_at_the_k_points_of_the_adatom's_runs,_which_can_miss_the_edges": {"r²SCAN+rVV10": [-5.98, -3.7], "HSE06+D3(BJ)": [-6.19, -3.47]}}, "free_atom": {"moment_muB": {"r²SCAN+rVV10": 2.0, "rev-vdW-DF2": 2.0, "PBEsol": 2.0, "HSE06+D3(BJ)": 2.0}}, "notes_on_the_results": {"doubts": ["The search in PBEsol ended with a site or path that DFT hadn't converged and that might change a barrier.", "The separate search in PBEsol gave a lower barrier for hopping in the easiest direction. Its saddle isn't quite r²SCAN+rVV10's, so the difference may be a missed path's, and not the functional's.", "In r²SCAN+rVV10, rev-vdW-DF2, PBEsol and HSE06+D3(BJ) the spin differs between a site and its saddle. The barrier assumes that it changes freely, and a crossing of the two states elsewhere on the path could lie higher."]}, "run_times": ["r²SCAN+rVV10 scan of a sheet's lattice constant in the DFT code (3 atoms): 13 s on 8 vCPUs (AMD EPYC).", "r²SCAN+rVV10 relaxation of a clean slab (48 atoms): 66 s on 16 vCPUs (AMD EPYC).", "search for sites and paths on the learned potential PET-MAD-S v1.6.0 (49 atoms): 236 s on 8 vCPUs (AMD EPYC).", "r²SCAN+rVV10 single points that steer the search in the DFT code, 7 runs (49 atoms): 77 to 271 s each on 16 vCPUs (AMD EPYC, AMD EPYC 9755, Intel Xeon 6975P-C, Intel Xeon Platinum 8488C).", "search for sites and paths on the learned potential PET-MAD-S v1.6.0, corrected to the DFT points so far, 8 runs (49 atoms): 74 to 475 s each on 8 vCPUs (AMD EPYC, Intel Xeon).", "r²SCAN+rVV10 points that settle a minimum, and its search for lower states, in the DFT code, 2 runs (49 atoms): 239 to 762 s each on 16 vCPUs (AMD EPYC, Intel Xeon).", "r²SCAN+rVV10 points that settle a saddle, and its search for lower states, in the DFT code (49 atoms): 849 s on 16 vCPUs (AMD EPYC).", "r²SCAN+rVV10 single point of a clean slab, with the search for lower states, in the DFT code (48 atoms): 67 s on 16 vCPUs (AMD EPYC).", "r²SCAN+rVV10 states of a free atom in the DFT code (1 atoms): 172 s on 8 vCPUs (AMD EPYC).", "r²SCAN+rVV10 single point of a clean slab, for its band edges, in the DFT code (48 atoms): 16 s on 32 vCPUs (Intel Xeon).", "r²SCAN+rVV10 single points for the adatom's vibrations in the DFT code, 2 runs (49 atoms): 149 to 179 s each on 16 vCPUs (AMD EPYC, Intel Xeon).", "rev-vdW-DF2 scan of a sheet's lattice constant in the DFT code (3 atoms): 23 s on 8 vCPUs (AMD EPYC).", "rev-vdW-DF2 relaxation of a clean slab, 2 runs (48 atoms): 11 to 73 s each on 16 vCPUs (AMD EPYC, Intel Xeon 6975P-C).", "rev-vdW-DF2 single point of a clean slab, with the search for lower states, in the DFT code (48 atoms): 62 s on 16 vCPUs (Intel Xeon).", "rev-vdW-DF2 states of a free atom in the DFT code (1 atoms): 184 s on 8 vCPUs (AMD EPYC).", "rev-vdW-DF2 points that settle a minimum, and its search for lower states, in the DFT code (49 atoms): 120 s on 16 vCPUs (AMD EPYC).", "rev-vdW-DF2 points that settle a saddle, and its search for lower states, in the DFT code (49 atoms): 366 s on 16 vCPUs (AMD EPYC).", "PBEsol scan of a sheet's lattice constant in the DFT code (3 atoms): 12 s on 8 vCPUs (AMD EPYC).", "PBEsol relaxation of a clean slab, 2 runs (48 atoms): 9 to 92 s each on 16 vCPUs (AMD EPYC, Intel Xeon).", "PBEsol single point of a clean slab, with the search for lower states, in the DFT code (48 atoms): 34 s on 16 vCPUs (AMD EPYC).", "PBEsol states of a free atom in the DFT code (1 atoms): 39 s on 8 vCPUs (AMD EPYC).", "PBEsol points that settle a minimum, and its search for lower states, in the DFT code, 2 runs (49 atoms): 108 to 312 s each on 16 vCPUs (AMD EPYC, Intel Xeon).", "PBEsol points that settle a saddle, and its search for lower states, in the DFT code, 4 runs (49 atoms): 87 to 990 s each on 16 vCPUs (AMD EPYC, Intel Xeon).", "PBEsol single points that steer the search in the DFT code (49 atoms): 92 s on 16 vCPUs (AMD EPYC 9755).", "HSE06+D3(BJ) single point of a clean slab, with the search for lower states, in the DFT code (48 atoms): 701 s on 32 vCPUs (AMD EPYC 9755).", "HSE06+D3(BJ) states of a free atom in the DFT code (1 atoms): 82 s on 8 vCPUs (AMD EPYC).", "HSE06+D3(BJ) single point of a clean slab, for its band edges, in the DFT code (48 atoms): 32 s on 32 vCPUs (Intel Xeon).", "HSE06+D3(BJ) single points, with the search for lower states, in the DFT code (49 atoms): 65 s on one H100."]}